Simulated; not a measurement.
{"formula": "C8H14N4NiO8", "space_group": "C2/c", "property": "relaxed structure and formation energy", "method": {"name": "r²SCAN+rVV10", "program": "dft", "known_error": "On molecular and organic crystals with hydrogen in our tests, none with a Hubbard U, it put 14 formation energies 0.1 eV per atom below their measured enthalpies, and made volumes 5% too small, on average. Its competing phases and elements may have used any of our builds. Put on one zero, their energies agreed within 0.13 meV per atom in nine of ten, but about one magnetic run in fifty ended in another state."}, "notes": ["The hull is built from a list of measured and predicted phases of these elements, in the same method. Most of those were relaxed by a learned potential and then loosely by DFT, which in a few left the potential's cell as it was.", "In our tests the cohesive energies of 22 transition metals missed by 0.4 eV per atom on average, and a compound carries its elements' errors in proportion.", "The formation energy leaves out zero-point energy, which matters with so much hydrogen, and in our tests those of compounds rich in N–H bonds lay 0.06 to 0.19 eV per atom below their measured enthalpies.", "The cohesive energy is relative to free atoms, and not to free molecules.", "An organic compound can lie far above the hull and still keep, since its bonds change only over high barriers.", "The groups are judged by their atoms' distances, and leave out bonds to metals.", "A label such as C1 counts that element's sites, in the structure's order.", "The formation energy is relative to ferromagnetic fcc Ni, graphite, O₂ molecules, N₂ molecules and H₂ molecules.", "Our list of phases has no other structure of this formula, so none was compared.", "Without a U, the gap in r²SCAN+rVV10 of a compound with moments on an open d shell can be several times too narrow.", "r²SCAN+rVV10 can choose the wrong magnetic order, or give one to a crystal that really has none."], "caution": "Some of these results are doubtful; see the notes after them.", "structure": {"cell": {"a": 13.268, "b": 6.986, "c": 12.797, "beta": 109.07}, "sites": [["Ni", "4e", 0, 0.036, 0.25], ["C", "8f", 0.1473, 0.0265, 0.9759], ["C", "8f", 0.1607, 0.44, 0.5402], ["C", "8f", 0.1641, 0.4928, 0.939], ["C", "8f", 0.2462, 0.0894, 0.37], ["O", "8f", 0.0482, 0.2378, 0.1593], ["O", "8f", 0.0535, 0.1757, 0.6687], ["O", "8f", 0.0859, 0.4685, 0.8518], ["O", "8f", 0.2466, 0.1689, 0.2803], ["N", "8f", 0.1482, 0.0336, 0.3792], ["N", "8f", 0.2343, 0.0465, 0.0647], ["H", "8f", 0.0076, 0.2883, 0.6645], ["H", "8f", 0.0089, 0.3579, 0.1592], ["H", "8f", 0.0723, 0.0652, 0.9867], ["H", "8f", 0.0843, 0.4, 0.5463], ["H", "8f", 0.1233, 0.2565, 0.2043], ["H", "8f", 0.1271, 0.2243, 0.6999], ["H", "8f", 0.2283, 0.0861, 0.1398]], "relaxed_in": "r²SCAN+rVV10", "before_relaxation": {"source": "a measured one from the Crystallography Open Database", "space_group": "C2/c", "cell": {"a": 13.491, "b": 7.193, "c": 13.025, "beta": 109.79}, "sites": [["Ni", "4e", 0, 0.0349, 0.25], ["C", "8f", 0.1511, 0.0209, 0.9758], ["C", "8f", 0.1608, 0.4454, 0.5431], ["C", "8f", 0.1617, 0.4929, 0.942], ["C", "8f", 0.2464, 0.0837, 0.3684], ["O", "8f", 0.0473, 0.231, 0.1609], ["O", "8f", 0.053, 0.1733, 0.6705], ["O", "8f", 0.0836, 0.4676, 0.8571], ["O", "8f", 0.2455, 0.1563, 0.2783], ["N", "8f", 0.1493, 0.034, 0.379], ["N", "8f", 0.2381, 0.0409, 0.063], ["H", "8f", 0.0155, 0.267, 0.6647], ["H", "8f", 0.0194, 0.326, 0.1617], ["H", "8f", 0.0869, 0.048, 0.9843], ["H", "8f", 0.0964, 0.4228, 0.5521], ["H", "8f", 0.1059, 0.245, 0.1933], ["H", "8f", 0.1084, 0.206, 0.6938], ["H", "8f", 0.2325, 0.07, 0.1201]]}}, "values": {"formation_energy_eV_per_atom": -0.654, "energy_above_hull_meV_per_atom": 106, "cohesive_energy_eV_per_atom": 4.69, "band_gap_eV": 3.33, "gap_is_direct": false, "least_direct_gap_eV": 3.46, "density_g_per_cm3": 2.09, "volume_Å3_per_atom": 8.01, "magnetic_order": "ferromagnetic", "kind_of_order_is_decided_in_this_method": false, "net_moment_μB_per_formula_unit": 2.0, "covalent_groups_of_non_metals_per_formula_unit": {"C4H3N2O2": 2, "H2O": 4}, "dimensions_of_bonding": 0, "is_polar": false, "nearest_neighbours_Å": {"O–H": 0.98, "N–H": 1.03, "C–H": 1.08, "C–O": 1.26, "C–N": 1.31, "Ni–O": 2.06}, "neighbours": {"Ni": "4 O at 2.06 Å and 2 N at 2.12 Å [NiO₄N₂ octahedron, angles 87 to 94°]", "C1": "1 H at 1.08 Å and 2 N at 1.31 and 1.34 Å (N–C–N 124°)", "C2": "1 H at 1.08 Å and 2 C at 1.39 and 1.40 Å (C–C–C 122°)", "C3 and C4": "1 O at 1.26 to 1.28 Å, 1 N at 1.39 to 1.40 Å and 1 C at 1.39 to 1.40 Å", "O1 and O2": "2 H at 0.98 to 0.99 Å (105 to 109° apart) and 1 Ni at 2.06 Å", "O3 and O4": "1 C at 1.26 to 1.28 Å", "N1": "2 C at 1.31 and 1.40 Å (118° apart) and 1 Ni at 2.12 Å", "N2": "1 H at 1.03 Å and 2 C at 1.34 and 1.39 Å (C–N–C 122°)", "H1, H2 and H5": "1 O at 0.98 to 0.99 Å, facing 1 O at 1.72 to 1.73 Å (O–H···O 151 to 173°)", "H3 and H4": "1 C at 1.08 Å", "H6": "1 O at 0.99 Å, facing 1 O at 1.77 Å (O–H···O 165°)", "H7": "1 N at 1.03 Å, facing 1 O at 1.83 Å (N–H···O 168°)"}, "lowest_mixture_of_other_formulas": [{"formula": "NH4CH2O2N", "space_group": "Ibam", "share_of_atoms": 0.471, "formation_energy_eV_per_atom": -0.731, "structure_is_from": "the Materials Project"}, {"formula": "(NH4)2CO3·H2O", "space_group": "Pnma", "share_of_atoms": 0.243, "formation_energy_eV_per_atom": -0.855, "structure_is_from": "OQMD"}, {"formula": "NiCO3", "space_group": "R-3c", "share_of_atoms": 0.143, "formation_energy_eV_per_atom": -1.456, "structure_is_from": "the Materials Project"}, {"formula": "C", "share_of_atoms": 0.143}], "energy_above_that_mixture_meV_per_atom": 106}, "measured": ["Measured at 291 K: a = 13.491 Å, b = 7.193 Å, c = 13.025 Å and β = 109.79° (Acta Crystallographica E, 2006; COD 2209735). The relaxed volume is 5.7% smaller. In the measured cell, the relaxed fractional coordinates put every atom but H within 0.10 Å of its measured place, and every H within 0.31 Å. A measured place of H is often rough, above all where it was found with X-rays, which hardly see H and put it too near the atom that it is bonded to."], "notes_on_the_results": {"notes": ["DFT reaches this structure both by itself and after a learned potential has taken the relaxation's first steps. No distortion of lower symmetry was looked for, except any that an order of spins or orbitals brings, so the crystal may be unstable against one.", "The lowest orders that were compared lie within 1 meV per magnetic atom of each other, so in this method the crystal would order only below about 10 K, if at all, unless other pairs of spins couple more strongly.", "Its volume ends 6% smaller than in the measured structure from which it began. The calculation leaves out thermal and zero-point expansion.", "The strongest bonds, judged by their lengths, form separate NiC₈O₈N₄H₁₄ groups, and the shortest contact between those is O–H at 1.72 Å. Between atoms other than H it is O–O at 2.69 Å.", "The magnetic order is undecided, since the lowest states are too close to rank with confidence.", "The gap depends on the order: in r²SCAN+rVV10 and on the same k-points, another state, with opposed spins and no net moment, has a gap that is 0.08 eV wider.", "The band gap runs from the top of the valence bands at Γ in the majority spin to the bottom of the conduction bands at the zone-boundary point k = (1, 0, 0) in the other. The least direct gap within one spin lies at Γ. Here k is in the reciprocal axes of the conventional cell."]}, "run_times": {"relaxation_and_ground_state": ["The learned potential PET-OMat, first guess at the structure, which DFT may not use (70 atoms): 25 s on 4 vCPUs (AMD EPYC).", "r²SCAN+rVV10 single point, 16 runs: from 12 s (70 atoms, 15 k-points, light settings) to 42 s (140 atoms, 9 k-points, spin-polarised, light settings) on 16 vCPUs, summing to 6.2 min.", "r²SCAN+rVV10 relaxation, 4 runs (70 atoms, spin-polarised): from 38 s (72 k-points, 2 steps) to 1.9 min (18 k-points, 11 steps) on 16 vCPUs, summing to 4.3 min.", "r²SCAN+rVV10 single point with band energies, 2 runs (70 atoms, 72 k-points, spin-polarised): 36 s (bands at 10 k-points) and 2.5 min (bands at 53 k-points) on 16 vCPUs (Intel Xeon).", "Together these used 3.7 vCPU-hours."]}}